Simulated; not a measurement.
{"formula": "NaLiBe2F6", "space_group": "C2/c", "property": "orbital make-up of the electronic states", "method": {"name": "r²SCAN, with Löwdin's projections of the states", "program": "our DFT code", "known_error": "In our tests on 61 crystals, our DFT code and VASP agreed within 0.05 eV on a centre and 1 point on a share nine times in ten, but another choice of orbitals often changes a share by 10 to 60% of itself, and typically moves a centre by 0.1 eV, or by 0.3 for an early metal's d and 0.7 for a metal's p."}, "notes": ["Our DFT code projects the states on free atoms' orbitals, made orthogonal by Löwdin's method, and our own script averages over energy, so counts and shares are approximate.", "A shell's centre is the mean energy of the middle 80% of its filled states, over all its element's atoms, and its marks are the means around their 10% and 90% points. Its count includes its share of the bonds, so a formally empty shell has one too.", "What a shell has below the lowest energy that is counted, as in the 2s bands of N, O and F, is left out, so its count can be short.", "Energies are from the valence-band top, and states are counted down to −12 eV. A shell may have gaps between its marks, so its centre is a mean and needn't be a level. Weight in a distant band can pull a mark far out, and the centre too.", "The shares of the highest filled and the lowest empty state are means over any states that are degenerate with them. Those within 0.3 eV can differ, since a flatter band nearby can outweigh that state.", "The remaining notes are on the crystal's structure and ground state.", "The gap of a halide in r²SCAN is typically 25 to 35% too narrow, by our tests."], "caution": "Some of these results are doubtful; see the notes after them.", "structure": {"cell": {"a": 9.498, "b": 9.421, "c": 5.196, "beta": 109.8}, "sites": [["Na", "4e", 0, 0.1053, 0.25], ["Li", "4e", 0, 0.7666, 0.25], ["Be", "8f", 0.1955, 0.4178, 0.2044], ["F", "8f", 0.1157, 0.2782, 0.1052], ["F", "8f", 0.1317, 0.0943, 0.69], ["F", "8f", 0.1511, 0.4763, 0.4527]], "relaxed_in": "r²SCAN", "starting_structure": "a calculated one from the Alexandria database"}, "values": {"filled_shells": {"F 2p": {"electrons_per_atom": 5.7, "centre_eV": -1.41, "lower_mark_eV": -3.4, "upper_mark_eV": -0.2}}, "shares_within_0.3_eV_of_the_valence_band_top_percent": {"F 2p": 99, "the rest": 1}, "shares_within_0.3_eV_of_the_conduction_band_bottom_percent": {"F 2p": 1, "the rest": 99}, "shares_of_the_highest_filled_state_percent": {"F 2p": 100}, "shares_of_the_lowest_empty_state_percent": {"the rest": 100}}, "ground_state": {"method": "r²SCAN", "program": "our DFT code", "energy_above_hull_meV_per_atom": 22, "magnetic_order": "none"}, "notes_on_the_results": {"notes": ["The rest of the states lies in shells that aren't named, such as most elements' outer s, or in no orbital, as between the atoms. At the conduction-band bottom it is so large that the named shells are a poor description. Most metals' empty p shells aren't projected on, so their neighbours' counts and shares take in part of that weight.", "The remaining notes are on the crystal's structure and ground state.", "The crystal lies 22 meV per atom above another structure of this formula, one from our own calculations in space group C2/c too but with its atoms arranged differently."]}, "run_times": {"this_property": ["Our DFT code, r²SCAN single point with density of states (20 atoms, 80 k-points, 972-point k-mesh for the density of states): 46 s on 16 vCPUs (Intel Xeon)."]}}